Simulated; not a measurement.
{"material": "amorphous Ni₈₂La₁₂P₆", "nominal_atomic_percent": {"La": 12.0, "Ni": 82.0, "P": 6.0}, "how_its_cells_were_made": "The learned potential PET-MAD-S 1.6 cooled 6 melts of about 100 atoms (starting temperature 1700 to 2000 K) at 18 to 22 K/ps, with its pressure corrected to DFT's, to 45% of their starting temperature, and then to 300 K in a few ps. VASP, in r²SCAN at one k-point, with collinear spin from a ferromagnetic start, then relaxed each glass's atoms and volume at 0 K. So fast a quench leaves more disorder than a real glass has, and the composition may really crystallise or unmix.", "cell": "Number 5 of 6. One cell's values scatter about the glass's.", "atoms_in_the_cell": {"La": 12, "Ni": 82, "P": 6}, "structure": {"method": "A learned potential's quench, relaxed in r²SCAN by VASP.", "cubic_cell_side_angstrom": 11.056, "positions_angstrom": {"La": [[4.64, 6.22, 7.52], [8.12, 3.02, 10.18], [8.92, 5.89, 3.62], [3.71, 6.79, 2.07], [9.54, 0.75, 2.38], [4.19, 2.74, 3.67], [10.07, 8.04, 6.53], [1.05, 2.62, 10.49], [7.14, 8.59, 8.03], [5.85, 9.96, 2.36], [10.63, 8.31, 1.01], [3.15, 10.14, 0.03]], "Ni": [[8.15, 3.86, 1.71], [9.95, 3.18, 3.55], [10.27, 1.17, 8.46], [0.97, 1.75, 4.07], [0.6, 10.41, 7.23], [3.28, 9.33, 4.18], [6.88, 0.65, 4.15], [6.92, 4.04, 7.62], [7.73, 0.19, 9.0], [9.36, 5.54, 0.07], [5.21, 10.75, 8.55], [2.54, 8.39, 7.08], [8.06, 8.4, 3.48], [5.97, 1.9, 8.18], [4.07, 1.11, 6.88], [4.68, 3.51, 9.39], [2.82, 10.44, 8.14], [2.46, 4.85, 9.37], [9.71, 0.31, 10.62], [0.6, 10.98, 0.88], [10.29, 5.29, 6.67], [1.22, 9.06, 5.29], [0.86, 10.94, 9.6], [3.02, 7.08, 10.27], [4.23, 8.64, 8.94], [1.1, 3.57, 2.43], [2.81, 7.13, 5.14], [6.78, 5.75, 0.97], [6.27, 6.82, 3.18], [6.08, 9.59, 10.49], [8.47, 9.32, 10.68], [4.57, 5.53, 4.58], [5.72, 1.15, 10.48], [4.0, 1.77, 0.86], [2.31, 0.18, 5.45], [1.26, 10.39, 3.16], [5.57, 3.67, 0.68], [8.8, 3.65, 5.73], [3.62, 1.38, 9.29], [9.17, 10.84, 6.89], [1.62, 1.41, 7.83], [8.9, 1.42, 5.09], [6.52, 9.43, 5.13], [0.95, 5.4, 0.42], [3.1, 4.1, 1.03], [9.75, 3.43, 7.96], [5.39, 7.3, 10.69], [4.48, 9.58, 6.56], [6.72, 1.72, 1.66], [4.74, 0.07, 4.87], [2.61, 4.91, 6.03], [10.87, 2.03, 6.26], [8.63, 10.17, 4.76], [1.36, 6.36, 7.54], [6.39, 5.25, 9.68], [10.37, 8.99, 3.76], [1.0, 3.86, 7.51], [3.46, 0.16, 2.84], [0.4, 5.82, 2.72], [6.64, 0.12, 6.61], [6.59, 4.61, 5.22], [2.37, 5.09, 3.73], [9.96, 9.77, 8.87], [7.05, 7.1, 5.44], [6.48, 2.32, 5.8], [1.91, 1.5, 1.92], [4.65, 3.56, 6.6], [4.93, 7.85, 4.83], [7.52, 2.85, 3.74], [8.59, 5.62, 8.67], [8.18, 1.87, 7.37], [7.76, 7.11, 10.3], [10.86, 5.1, 9.16], [6.14, 4.51, 2.86], [1.37, 7.88, 3.31], [10.85, 11.0, 5.07], [9.99, 7.43, 9.51], [0.52, 3.99, 5.0], [7.28, 8.0, 1.3], [0.66, 6.37, 5.08], [2.33, 2.57, 5.88], [1.18, 8.68, 8.95]], "P": [[10.31, 4.22, 1.5], [7.53, 0.19, 0.17], [3.02, 3.16, 7.98], [4.35, 5.27, 10.62], [1.03, 6.7, 9.72], [8.04, 5.62, 6.6]]}}, "density": {"method": "The volume that VASP's r²SCAN gave after the learned potential's quench.", "known_error": "Against 31 measured amorphous metals it was 3% high on average, and its root-mean-square error in a change was 9%.", "g_per_cm3": 8.19}}